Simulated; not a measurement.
{"formula": "NaW2O5(AsO4)", "space_group": "P2_12_12_1", "property": "point defect", "of": {"defect": "interstitial As"}, "method": {"name": "HSE06 supercell at one k-point, with the atoms held where r²SCAN left them after a search in PBEsol, and corrected for its size", "program": "VASP 6.6.1, with our DFT code for the band gap and the permittivities, and pydefect 0.10.1 for the correction"}, "notes": ["Charges from +3 to +1 were calculated, in a supercell of 104 atoms whose images lie 9.8 Å apart. There, at one mean-value k-point, away from Γ, VASP relaxed twelve defect structures with PBEsol, and then, with r²SCAN, the best at each charge that the defect held. A relaxation stops, often at its first step in the second functional, once it is predicted to gain under 4 meV more in the first or 8 meV in the second, and that gain is counted. One that runs out of steps may have up to 50 meV left. The size correction (after Kumagai and Oba) uses a static permittivity of 14 to 114 by axis.", "The search stops at a charge of +3, though the defect has more electrons to lose. So a level may be missing where the Fermi level is low.", "Each charge's spin was chosen at a k-point that splits degenerate levels, and in PBEsol unless another came close there, so a higher one may be the true one. Only its likeliest places were calculated, so a lower one may have been missed. Only the nearest neighbours are listed, so longer bonds may be left out.", "In such a compound of W, HSE06's gap may be too wide as well as too narrow, and the levels' depths err with it.", "The remaining notes are on the crystal's structure and ground state.", "The gap in r²SCAN is typically 20 to 30% too narrow, by our tests."], "caution": "Some of these results are doubtful; see the notes after them.", "structure": {"cell": {"a": 4.91, "b": 8.693, "c": 16.613}, "sites": [["Na", "4a", 0.18, 0.0179, 0.3908], ["W", "4a", 0.1116, 0.1091, 0.6547], ["W", "4a", 0.1389, 0.6178, 0.4567], ["As", "4a", 0.1308, 0.2292, 0.2293], ["O", "4a", 0.0131, 0.2709, 0.1381], ["O", "4a", 0.048, 0.7514, 0.8991], ["O", "4a", 0.1048, 0.649, 0.7457], ["O", "4a", 0.1048, 0.7521, 0.1965], ["O", "4a", 0.1295, 0.4466, 0.8708], ["O", "4a", 0.1356, 0.9726, 0.0822], ["O", "4a", 0.1542, 0.2028, 0.9781], ["O", "4a", 0.2195, 0.4987, 0.0285], ["O", "4a", 0.2206, 0.0453, 0.2437]], "relaxed_in": "r²SCAN", "starting_structure": "a calculated one from the Materials Project"}, "values": {"host_band_gap_eV": 3.22, "stable_charges": null, "transition_levels": [{"charges": "+3/+2", "above_valence_band_eV": null, "below_conduction_band_eV": null}, {"charges": "+2/+1", "above_valence_band_eV": null, "below_conduction_band_eV": null}, {"charges": "+1/0", "above_valence_band_eV": null, "below_conduction_band_eV": null}]}, "ground_state": {"method": "r²SCAN", "program": "our DFT code", "energy_above_hull_meV_per_atom": 0, "magnetic_order": "none"}, "notes_on_the_results": {"notes": ["VASP then ran HSE06 on two of the defect's structures and on the perfect cell, with the atoms held. Those are the states that were stable in r²SCAN or might become so, and the hybrid hasn't tested any other charge. The valence-band top is the perfect cell's highest level, moved by r²SCAN's step from its k-point to the true top, and the gap of 3.2 eV is HSE06's by our DFT code. These values leave out spin–orbit coupling, which narrows the ground state's gap by 0.02 eV.", "The study in r²SCAN has these doubts. A separate search, for the crystal's doping limits, found this defect lower, with a formation energy at the valence-band top of −10.72 eV at a charge of +5. So which charges are stable isn't settled, nor is any level or energy that this undercuts. Whether a charge more negative than +2 is stable isn't known, since that turns on an energy that this method can't give. The hybrid ran only on its structures, so a level beside a charge of +5 isn't settled here either.", "A carrier is widely spread in the hybrid. In so small a cell its exchange with itself and the size correction then make its level too deep, so that isn't settled.", "As the Fermi level rises through the gap, the defect's charge seems to go from +3 to +2, then +1, then 0. (+3/+2) isn't settled, and came out 3.01 eV above the valence-band top and 0.21 eV below the conduction-band bottom. (+2/+1) isn't settled: at a charge of +1, a further electron may well be held like the one before it, but this method can't show by how much. (+1/0) isn't settled: at a charge of +1, a further electron may well be held like the one before it, but this method can't show by how much. It isn't known whether the defect can turn negative.", "Counting from the valence-band top, the study from r²SCAN's energies, in the same gap, has (+3/+2) not settled; (+2/+1) not settled; (+1/0) not settled. Not all of that study's levels are settled.", "At a charge of +3, it has 3 O at 1.81 to 1.85 Å, and one Na atom has moved 1.2 Å away from it. At a charge of +2, with one unpaired electron and 77% of the atoms' spin on six W, it has 3 O at 1.82 to 1.86 Å, and one Na atom has moved 1.2 Å away from it.", "At a charge of +2 a carrier has a wide orbital, which in so small a cell gains up to 0.09 eV too much by exchange with itself, so it may be bound that much less. At a charge of +2 the structure wasn't relaxed in the hybrid, and may spread the electron too far in so polar a crystal, so its level may be deeper."], "on_the_method": {"known_error": "This sort of defect wasn't checked systematically, but donors' levels deeper than 0.1 eV were 0.3 eV from measured ones on average, and anion vacancies' 0.5 eV."}}, "run_times": {"this_property": ["Our DFT code, r²SCAN single point (52 atoms, 12 k-points): 44 s on 4 vCPUs (AMD EPYC).", "Our DFT code, HSE06 single point (52 atoms, 18 k-points): 5.4 min on 32 vCPUs (AMD EPYC).", "Our DFT code, r²SCAN single point with band energies (52 atoms, 30 k-points, bands at 4 k-points): 25 s on 16 vCPUs (AMD EPYC).", "Our DFT code, r²SCAN DFPT Γ-point phonons, permittivity and Born charges with their ground state (52 atoms, 30 k-points, further k-points of its own for the field's response): 9.4 min on 16 vCPUs (AMD EPYC).", "pydefect, finite-size charge corrections, 21 runs: 2 to 6 s each on 4 vCPUs, summing to 67 s.", "Its runs, timed or not, include those on the perfect crystal, and the semilocal search for the defect's structures."]}}